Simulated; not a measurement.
{"property": "adsorption energy", "adsorbate": "Si2Cl6", "adsorbate_name": "hexachlorodisilane", "adsorbate_formula": "Cl6Si2", "surface": "Mo(110), with half a layer of O in threefold hollows (2×1)", "series": ["Adsorption of Si2Cl6 on metals with adsorbed O, changing the metal, with its usual cover of O", "Adsorption of Si2Cl6 on the metals, nitrides and oxides that meet in selective deposition, changing the surface"], "definition": "The energy of the slab with one adsorbate, less those of the relaxed clean slab and the free adsorbate, so that a negative one means binding. It has no zero-point, thermal or spin–orbit term.", "method": "Plane-wave PAW DFT, with a dipole correction and Gaussian smearing of 0.2 eV, extrapolated to none. r²SCAN+rVV10 relaxed the slabs at a cutoff of 570 eV with a Γ-centred 3×3 mesh. rev-vdW-DF2 and vdW-DF2 each relaxed the lowest structure and its references again, with no search of its own (so a looser form may be lower in it) and with the slab scaled to its own lattice, at 510 eV (570 for vdW-DF2). The free adsorbate is in a box, at Γ with 0.01 eV of smearing. The DFT code's cutoffs are the middle of a smooth edge, and its single points have its search for lower electronic states. The slab's runs have no spin.", "slab": "The slab was cut from the bulk crystal, with 4 atomic layers. The lowest 2 are held at the bulk's places. Its cell has 64 Mo and 8 O, and one adsorbate on one side, which is 0.89 per nm².", "search": "The learned potential PET-MAD with D3 and another learned potential proposed poses from 240 starts and 48 further moves. DFT took a few steps in 13 trials, and went on to relax 6. The search was for the whole molecule, and didn't look for its reactions, whose products may lie much lower. Starts were put in contact, so a barrier may lie between the gas and a structure here.", "known_errors": "This sort of face wasn't checked against measurements. On others r²SCAN+rVV10 mostly bound small adsorbates too strongly, with mean errors of 23% for atoms, radicals and CO on bare metals, 31% for other molecules there and 41% on bare conducting compounds. Against the RPA on its own structures, on Cu, Ru, Mo and TiN, r²SCAN+rVV10 bound molecules more strongly by 0.42 eV on average (44%, in 38 cases), and atoms and radicals by 0.45 eV (12%, in 17). rev-vdW-DF2 did so by 21% and 13%. In 70 random cases, two searches that were at least as thorough as this one differed by over 0.05 eV in five (by up to 1.2 eV, or about 50%), and in a sixth only one of them found a minimum with the molecule whole. So a lower structure is missed in a few per cent or more. In 25 cases, 1.3 to 2 times the area moved the energy by 0.02 eV on average (1%), and 0.19 at most. On ten metallic faces two more held layers moved CO's and O's energies by 0.06 eV on average (2%), and by 0.13 at most.", "notes": ["The pattern of O is borrowed from W(110)."], "adsorption_energy_eV": {"r²SCAN+rVV10": -0.8, "rev-vdW-DF2": -0.63, "vdW-DF2": -0.6}, "agreement": "The 3 functionals agree on the sign. They span 0.20 eV, or 25% of r²SCAN+rVV10's value.", "lower_product_from_another_start": {"about": "So in r²SCAN+rVV10 the whole adsorbate is at best metastable. The barrier to this wasn't calculated and may be high, and other products may lie lower.", "binding": "It is split into Cl4Si2 (bonded to the surface's O) and 2 × Cl (bonded to the surface's Mo). Within the adsorbate 2 Si–Cl bonds opened.", "energy_from_the_same_zero_eV": {"r²SCAN+rVV10": -3.41, "rev-vdW-DF2": -2.9, "vdW-DF2": -2.29}}, "log10_of_the_desorption_rate_per_s": {"about": "Only an estimate, which takes the binding energy for the barrier. Its prefactor of 1e16 per second is assumed, and could be off by two or three powers of ten. Each 0.1 eV of error in the energy is about another, and r²SCAN+rVV10 mostly binds too strongly, so the true rate is probably higher, and may lie outside the range. A reaction may come first.", "150 °C": {"r²SCAN+rVV10": 6, "range_over_the_functionals": [6, 9]}, "300 °C": {"r²SCAN+rVV10": 9, "range_over_the_functionals": [9, 11]}}, "in_r²SCAN+rVV10": {"geometry": {"about": "A bond here is a distance within 0.4 Å of the sum of two covalent radii, or 0.3 Å with H.", "binding": "No atom of it is within bonding distance of the surface, and it has no ordinary hydrogen bond.", "pair_that_comes_nearest_to_a_bond_ang": {"adsorbate Cl to surface Mo": 3.47}, "height_of_its_lowest_Cl_over_the_outermost_O_ang": 2.2, "its_most_changed_bonds_free_and_adsorbed_ang": {"Si–Si": [[2.327, 2.368]], "Si–Cl": [[2.033, 2.042], [2.034, 2.042], [2.034, 2.037], [2.034, 2.037]]}, "largest_move_in_the_slab_but_for_H_ang": {"O": 0.03}, "shortest_distance_to_its_periodic_images_ang": 6.57}, "parts_of_the_energy_eV": {"straining_the_slab": 0.01, "straining_the_adsorbate": 0.1, "joining_the_two_in_those_shapes": -0.91}, "rVV10's_term_within_the_whole_eV": -0.66, "bader_charges_e": {"net_on_the_adsorbate's_atoms": -0.02}, "dipole_of_the_free_adsorbate_debye": 0.0, "work_function_clean_and_covered_eV": [5.17, 4.83], "d_band_centre_of_the_clean_site_from_the_fermi_level_eV": {"Mo": -0.29}, "other_relaxed_structures": [{"binding": "No atom of it is within bonding distance of the surface, and it has no ordinary hydrogen bond.", "energy_from_the_same_zero_eV": -0.77}], "structure": {"about": "In Å, from the slab's nearest atom, with z along the outward normal.", "cell_ang": [[10.891, 0.0, 0.0], [-3.63, 10.268, 0.0], [0.0, 0.0, 29.0]], "adsorbate": ["Si -0.30 -2.81 3.21", "Cl 2.28 -0.38 2.23", "Si 1.97 -2.15 3.21", "Cl 2.53 -1.87 5.15", "Cl 3.18 -3.57 2.40", "Cl -1.52 -1.39 2.41", "Cl -0.59 -4.57 2.21", "Cl -0.85 -3.11 5.15"], "nearest_atoms_of_the_slab": ["O 0.00 0.00 0.00", "O 1.81 -5.17 0.01", "O 0.91 -2.58 0.04", "Mo 1.44 -0.96 -1.09", "Mo -0.51 -3.43 -1.15", "Mo 2.34 -3.53 -1.09", "Mo -1.42 -0.86 -1.16", "O -3.63 -5.16 0.02", "Mo 0.40 -6.00 -1.17", "Mo 4.03 -0.85 -1.16", "O 5.45 -0.02 0.02"]}}, "as_the_other_functionals_relaxed_it": {"rev-vdW-DF2": {"lattice_longer_by_percent": 0.1, "distance_from_its_Cl_to_Mo_ang": 3.57}, "vdW-DF2": {"lattice_longer_by_percent": 2.7, "distance_from_its_Cl_to_Mo_ang": 3.77}}, "orbital_levels_from_the_vacuum_eV": {"about": "An empty level within 1.2 eV of the vacuum is left out.", "r²SCAN+rVV10": {"free_adsorbate": {"highest_filled": -7.79, "lowest_empty": -1.72}}}, "runs_below": "They are those on the slab with its adsorbate, and any that ran out of memory. The references' had like inputs, and are left out with their warnings. The first steps were stopped after six on purpose, which the DFT code can call a failure.", "run_times": ["relaxations with a learned potential, and not DFT (80 atoms): 30 s on one shared H100.", "search for poses with the learned potential PET-MAD-S 1.6.0 and D3 (80 atoms): 427 s on 16 vCPUs (Intel Xeon).", "r²SCAN+rVV10 first steps from several poses in the DFT code, 4 runs (80 atoms): 1,007 to 3,137 s each on 8 vCPUs (AMD EPYC, Intel Xeon).", "r²SCAN+rVV10 relaxation, 4 runs (80 atoms): 149 to 963 s each on 8 vCPUs (AMD EPYC).", "r²SCAN+rVV10 single point, 3 runs (80 atoms): 211 to 290 s each on 16 vCPUs (AMD EPYC).", "run in the DFT code that needed more memory, 3 runs: 142 to 353 s each on 8 vCPUs (AMD EPYC).", "rev-vdW-DF2 relaxation, 2 runs (80 atoms): 338 to 726 s each on 8 vCPUs (AMD EPYC).", "rev-vdW-DF2 single point, 2 runs (80 atoms): 53 to 65 s each on 16 vCPUs (AMD EPYC).", "vdW-DF2 relaxation, 2 runs (80 atoms): 867 to 877 s each on 16 vCPUs (Intel Xeon).", "vdW-DF2 single point, 2 runs (80 atoms): 114 to 200 s each on 16 vCPUs (Intel Xeon)."]}